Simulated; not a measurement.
{"formula": "Si2Se3S", "space_group": "Cm", "property": "surface energy and band edges", "of": {"face": "(1 0 0)", "terminations": ["Se, with S at 0.13 Å beneath it as cut", "2 Se, with 2 Si at 1.20 Å beneath it as cut"]}, "method": {"name": "r²SCAN+rVV10 on a slab, with HSE06 for the band edges that are marked so", "program": "dft", "known_error": "In our tests on ten faces, ionisation energies were on average 0.4 eV off in HSE06 and 0.8 in r²SCAN, and up to 1.1 and 1.7 too low (MgO), and seven faces' affinities 0.3 and 0.4 eV off on average, and up to 0.9 and 1.2; the surface energy is untested."}, "notes": ["Layers, chains or molecules can stay where the learned potential left them, with forces under the limit, so the outer atoms' moves are unsure.", "The cut breaks no bond between nearest neighbours.", "The slab's two sides differ, so its energy and stress are their means, and any pair of numbers is in the order of the terminations.", "The slab is bare and stoichiometric. A learned potential (PET-OMat) chose its cut and starting positions, from which r²SCAN+rVV10 relaxed it, with its middle held. A reconstruction may have been missed.", "The remaining notes are on the crystal's structure and ground state.", "The gap in r²SCAN+rVV10 is typically 20 to 30% too narrow, by our tests."], "structure": {"cell": {"a": 11.293, "b": 5.759, "c": 5.856, "beta": 121.02}, "sites": [["Si", "4b", 0, 0.2467, 0], ["Se", "2a", 0.1249, 0, 0.3472], ["Se", "2a", 0.3727, 0, 0.0863], ["Se", "2a", 0.6225, 0, 0.9012], ["S", "2a", 0.8865, 0, 0.6876]], "relaxed_in": "r²SCAN+rVV10", "starting_structure": "a calculated one from the Open Quantum Materials Database", "slab": {"atoms": 30, "thickness_A": 24.2, "surface_cell": {"a": 5.76, "b": 5.86, "gamma": 90.0}}}, "values": {"mean_surface_energy_J_per_m2": 0.12, "ionisation_energy_eV": [6.11, 5.82], "electron_affinity_eV": [3.86, 3.57], "ionisation_energy_hse06_eV": [6.51, 6.18], "electron_affinity_hse06_eV": [3.61, 3.28], "mean_tensile_surface_stress_averaged_over_directions_N_per_m": 0.1, "outer_atoms_move_out_from_slab_middle_A": [{"Se": 0.11}, {"Se": 0.05}]}, "ground_state": {"method": "r²SCAN+rVV10", "program": "dft", "energy_above_hull_meV_per_atom": 17, "magnetic_order": "none"}, "run_times": {"this_property": ["The learned potential PET-OMat, first guess at the structure, which DFT may not use (6 atoms): 17 s on 4 vCPUs (Intel Xeon).", "The learned potential PET-OMat, screening and relaxations of candidate slabs, 4 runs (at most 128 atoms): from 28 s (1 face) to 3.1 min (14 faces) on 16 vCPUs, summing to 5.0 min.", "r²SCAN+rVV10 single point, 6 runs (cell with vacuum): from 14 s (24 atoms, 16 k-points) to 29 s (42 atoms, 12 k-points) on 16 vCPUs (AMD EPYC), summing to 2.0 min.", "r²SCAN+rVV10 single point, 8 runs: from 13 s (6 atoms, 80 k-points) to 33 s (18 atoms, 16 k-points, cell with vacuum) on 4 vCPUs (AMD EPYC), summing to 2.6 min.", "r²SCAN+rVV10 relaxation in a fixed cell, 4 runs (9 k-points, cell with vacuum): from 15 s (18 atoms, 5 steps) to 20 s (30 atoms, 2 steps) on 16 vCPUs (AMD EPYC), summing to 71 s.", "r²SCAN+rVV10 single point with band energies, 2 runs (16 k-points, cell with vacuum): 40 s (24 atoms, bands at 26 k-points) and 56 s (30 atoms, bands at 28 k-points) on 16 vCPUs (AMD EPYC).", "r²SCAN+rVV10 single point with band energies, 2 runs (6 atoms, bands at 1 k-point): 8 s (60 k-points) and 8 s (48 k-points) on 4 vCPUs (AMD EPYC).", "HSE06 single point with band energies (6 atoms, 60 k-points, bands at 3 k-points): 17 s on 16 vCPUs (AMD EPYC).", "HSE06 single point, 2 runs (18 atoms, 9 k-points, cell with vacuum): 2.6 to 5.2 min each on 16 vCPUs (AMD EPYC).", "Together these used 5.0 vCPU-hours.", "These runs were for 4 cuts of its faces together."]}}